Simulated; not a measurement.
{"material": "amorphous C₅₃H₁₉Si₁₉O₉ at 2.348 g/cm³", "nominal_atomic_percent": {"C": 53.0, "H": 19.0, "O": 9.0, "Si": 19.0}, "how_its_cells_were_made": "Learned potentials (NEPs) cooled 6 melts of about 116 atoms (starting temperature 4000 K) at 8.8 to 140 K/ps, at the stated density. Of several coolings of each, the amorphous one of lowest energy was annealed by the learned potential PET-MAD. The amorphous ones were 4 from NEP89. VASP, in r²SCAN+rVV10 without spin, then relaxed each glass's atoms at 0 K. Springs hindered gas molecules from forming while it was hot, and O from bonding to C or H. The density is an input. So fast a quench leaves far more dangling bonds than a real film has, and the composition may really crystallise or unmix.", "cell": "Number 4 of 4. One cell's values scatter about the glass's.", "atoms_in_the_cell": {"C": 61, "H": 22, "O": 10, "Si": 22}, "structure": {"method": "A learned potential's quench, last relaxed in r²SCAN+rVV10 by our DFT code.", "cubic_cell_side_angstrom": 10.272, "positions_angstrom": {"C": [[7.99, 5.2, 0.54], [6.08, 1.45, 0.65], [4.74, 3.41, 2.94], [2.61, 0.94, 6.25], [1.97, 4.3, 7.13], [1.94, 0.44, 3.78], [9.04, 8.98, 7.25], [7.7, 3.62, 8.99], [8.02, 1.72, 7.29], [9.9, 1.3, 8.93], [9.58, 2.43, 9.76], [0.01, 2.85, 7.04], [0.92, 8.97, 9.74], [7.24, 5.43, 5.06], [10.01, 4.0, 1.1], [7.91, 5.06, 9.3], [1.69, 3.38, 9.79], [3.42, 1.49, 2.03], [10.22, 5.13, 5.98], [10.18, 8.58, 1.63], [1.63, 0.09, 7.03], [4.95, 2.0, 6.59], [2.8, 0.33, 0.11], [7.79, 6.33, 1.31], [8.5, 3.9, 1.09], [2.75, 1.02, 4.83], [4.87, 1.89, 10.21], [2.06, 8.12, 4.83], [7.15, 2.97, 7.69], [0.29, 3.26, 0.07], [3.59, 1.64, 7.0], [8.02, 6.62, 5.57], [2.01, 2.4, 8.64], [8.1, 6.47, 2.75], [1.97, 10.17, 1.27], [5.1, 1.94, 5.16], [1.3, 3.03, 7.44], [7.4, 1.74, 0.49], [9.57, 3.98, 6.37], [4.05, 2.23, 3.06], [0.99, 9.25, 0.96], [4.74, 2.3, 8.88], [3.39, 2.12, 8.29], [4.87, 4.21, 1.74], [9.75, 8.51, 2.95], [7.3, 5.41, 3.52], [3.94, 1.72, 4.41], [2.36, 0.6, 2.44], [9.56, 6.43, 5.67], [6.87, 7.35, 0.85], [5.96, 0.26, 1.55], [9.51, 1.64, 7.47], [8.62, 7.64, 3.36], [7.81, 7.91, 4.62], [6.69, 0.25, 2.87], [3.66, 1.41, 0.65], [5.68, 2.45, 7.72], [5.48, 9.36, 1.05], [1.46, 5.09, 5.95], [8.18, 2.84, 10.19], [6.21, 8.23, 1.65]], "H": [[1.55, 7.16, 4.72], [7.24, 5.73, 8.76], [1.89, 6.08, 6.02], [6.19, 5.59, 5.33], [5.85, 4.65, 1.55], [10.0, 6.83, 4.75], [4.95, 3.92, 3.87], [7.78, 0.29, 2.71], [6.93, 9.61, 9.03], [2.44, 3.35, 0.3], [4.9, 9.95, 8.73], [8.07, 1.09, 1.06], [4.59, 3.7, 0.83], [6.61, 7.32, 10.07], [3.06, 4.2, 7.08], [6.26, 5.54, 3.18], [9.16, 0.44, 9.31], [7.55, 0.87, 7.8], [0.27, 5.82, 3.18], [1.74, 8.32, 9.42], [1.82, 4.65, 5.01], [7.64, 6.82, 6.58]], "O": [[6.21, 8.75, 6.65], [2.61, 6.37, 8.86], [4.05, 6.43, 0.6], [4.81, 8.82, 4.0], [3.8, 6.49, 3.22], [2.21, 4.9, 1.94], [3.53, 8.5, 7.27], [0.66, 3.35, 3.65], [4.53, 6.87, 5.64], [5.15, 6.87, 8.31]], "Si": [[10.13, 0.03, 6.41], [4.95, 7.77, 6.94], [4.22, 9.38, 9.92], [8.14, 1.22, 5.44], [3.92, 7.14, 9.43], [0.69, 9.36, 4.24], [3.68, 5.58, 1.9], [1.41, 0.45, 8.93], [6.37, 8.73, 3.45], [10.15, 7.47, 7.17], [1.61, 5.07, 8.8], [9.68, 7.93, 10.24], [7.77, 3.82, 5.98], [9.46, 2.82, 4.25], [8.35, 9.21, 8.93], [3.78, 7.63, 4.36], [7.8, 3.63, 2.92], [9.75, 6.0, 8.98], [6.56, 1.85, 3.95], [0.73, 4.59, 2.53], [7.72, 9.16, 5.97], [2.0, 8.56, 6.66]]}}, "density": {"method": "It's an input.", "g_per_cm3": 2.35}, "pressure": {"method": "The static pressure at that density, in r²SCAN+rVV10 by our DFT code.", "known_error": "It was within 1.5 GPa of VASP's in 19 films. It depends on the quench, and isn't a prediction of a deposited film's stress.", "gpa": 0.7}, "thermal_conductivity": {"method": "Calculated by the harmonic theory of Allen and Feldman, in r²SCAN+rVV10 without spin, by our plane-wave PAW DFT code. That relaxed the cell's atoms again at its volume, to 0.003 eV/Å, and found its force constants by perturbation theory, at 500 eV and the k-point (¼, ¼, ¼). They were interpolated to 4×4×4 wavevectors. The long-ranged forces of the Born charges are left out in this cell, where the filled and empty levels at that k-point, which may be a defect's, lie within 0.5 eV, and the levels there are smeared by 0.05 eV. A mode's diffusivity sums its couplings to the others by the heat flux, and we gave that sum's delta function a Gaussian's standard deviation of 2.1 meV, which is four spacings of the lower half of the modes. The modes have Bose–Einstein statistics, and the structure is frozen at every temperature. Anharmonicity, the long free paths of sound waves, any electrons' heat and a film's interfaces are left out.", "known_error": "It failed its check, and can read far too low. For 17 films of silicon nitride, silicon and carbon at room temperature, it gave a median 0.7 of the measured value, and 0.4 to 1.0 for eight in ten. It told them apart no better than one constant does. Hydrogenated silicon came out at a third of the measured value, and a bulk diamond-like carbon at under a tenth. Three carbon films read 0.8 to 1.5 at room temperature, and 0.4 to 0.9 at 100 K.", "cautions": ["Some of these results are doubtful; see the notes after them."], "at_300_k_w_per_m_k": 1.01, "along_x_y_and_z_at_300_k_w_per_m_k": [0.911, 0.892, 1.24], "by_temperature_w_per_m_k": {"100 K": 0.389, "150 K": 0.606, "200 K": 0.778, "250 K": 0.911, "300 K": 1.01, "400 K": 1.15, "500 K": 1.24, "600 K": 1.3}, "notes_on_the_results": {"cautions": ["In this cell, halving or doubling the Gaussian changes the value at 100 K by 11%."]}}, "notes_on_the_results": {"remarks": ["2 of the 6 melts ended with crystallites or stacked layers, and are left out."]}, "run_times": ["r²SCAN+rVV10 relaxation, perturbation theory and Allen–Feldman sums in our DFT code (115 atoms): 540 s on 16 vCPUs (AMD EPYC)."]}